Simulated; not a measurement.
{"material": "amorphous SiO₂/largely crystalline HfO₂ with an oxide layer of 75% Ac and 25% Pm", "family": "dipole layers between amorphous silica and largely crystalline hafnia", "design": {"dopant": "Ac", "codopant": "Pm", "share": 25}, "added_cations_1e14_per_cm2": {"Ac": 5.44, "Pm": 1.81}, "method": "Learned potentials made this structure. NEP89 quenched the two films, and PET-MAD relaxed them, and then, with every mass set to 25 u, melted the middle of the stack at 5000 K, held it at 3200 K for 4.5 ps, cooled it to 1400 K in 9 ps and then to 100 K, and relaxed it. r²SCAN in our DFT code at 500 eV (PAW, Γ point, dipole correction) then relaxed it for up to 12 steps, towards 0.12 eV/Å. Atoms tagged 0 stayed where the potentials put them, and those tagged 2 moved as one body. The undoped stacks' and crystalline oxides' values were calculated beforehand in our DFT code, with the same PAW files. A threshold shift is the vacuum step of a blank, which is the same stack with a layer of HfO₂, less this stack's. The learned potential is poor for open 4f shells, so it melted La in place of Pm, and only the DFT relaxation tells the two apart. There Pm is trivalent, with its 4f electrons held in the core, so their levels are left out of the gap.", "check_against_measurements": "This method missed its check: for six elements, differences between mean shifts were 0.32 V off, where 0.25 was allowed and predicting no change gives 0.44. That supports a large change's direction, and not its size. The other quantities are unchecked. No measured shift was compared for Ac. No measured shift was compared for Pm.", "limits": "There is no silicon channel, gate metal or fixed charge, and the layer was put at the interface by hand. The potentials have no explicit long-range electrostatics. PET-MAD's energies favour large dipoles more than r²SCAN's do, so it probably exaggerates differences between layers. The slab's free faces can set its gap. The melt's height is fixed by an assumed volume for each oxide, which the added thickness mostly repeats.", "note": "This is one small glass. Its step scatters from glass to glass by 0.6 to 1.2 V, depending on the layer, so only the mean of many is a prediction. A state's shares are as our DFT code divides it among the atoms, and another division would give other shares.", "caution": "Some of these results are doubtful; see the notes after them.", "zero_of_the_shifts": "The blank only adds HfO₂ to HfO₂, which should shift nothing, yet its vacuum step lies 0.26 ± 0.05 V from that of the stack with no layer, for an unknown cause. So the zero of these shifts is unsure by about that much, and those from the blank were mostly more negative than the measured ones.", "threshold_shift_of_all_cells_V": {"mean": -0.536, "standard_error": 0.059, "cells": 127, "mean_from_the_stack_with_no_layer": -0.267}, "r2SCAN": {"vacuum_step_hafnia_less_silica_eV": -0.236, "slab_gap_eV": 4.107, "highest_filled_state_shares": {"O": 0.95, "Si": 0.0, "Hf": 0.05, "Ac": 0.0, "Pm": 0.0}, "lowest_empty_state_shares": {"O": 0.69, "Si": 0.16, "Hf": 0.02, "Ac": 0.1, "Pm": 0.03}, "threshold_shift_V": -1.146, "largest_force_left_eV_per_angstrom": 0.093, "dopants": {"Ac": {"effective_coordination_number": 5.73, "oxygen_bond_angstrom": 2.519, "share_of_its_oxygens_on_Si": 0.48, "share_of_its_oxygens_on_Hf": 0.6}, "Pm": {"effective_coordination_number": 5.49, "oxygen_bond_angstrom": 2.388, "share_of_its_oxygens_on_Si": 0.85, "share_of_its_oxygens_on_Hf": 0.46}}, "Si_O_Si_bridges": 39, "oxygens_on_one_Si": 18, "O_O_bonds": 0}, "structure_from_the_learned_potentials": {"cell_angstrom": [10.5, 10.5, 30.0], "elements": "O O O O O O O O Si O Si O O O Si O Si O O Si O Si O O Si Si Si O O O Si O O O Si O Si O O O Si O O O O O O O O Si Si Si Si O Si O O O O Si O O Si O Si O Si O O O Si Si Hf O O Hf Hf O O O O Hf O O O O O Hf O Hf O O O O Hf O O Hf O Hf O Hf O O O O O O Hf O O O O Hf Hf Hf O Hf O O Hf O O O Hf O Hf O O O Hf Hf O O Hf O Hf O O O Hf O Hf O Ac Ac O Ac Pm O O O Ac O O Ac O O Pm O O O O Ac", "tags": "00101010110110110010100000011110010101010110100010100010111100111010101121212222121221211112112121121212221122221211212211212212212211211112121111111111111111111111", "positions_angstrom": [[5.346, 7.885, 5.7], [6.791, 5.822, 6.101], [6.432, 7.731, 9.992], [0.037, 2.566, 6.916], [3.788, 0.973, 19.948], [3.437, 4.273, 8.335], [4.158, 5.19, 14.927], [1.665, 0.792, 5.948], [3.989, 9.117, 11.558], [7.316, 10.002, 10.674], [1.586, 2.216, 6.71], [7.332, 4.882, 10.195], [1.436, 1.182, 11.231], [2.336, 8.826, 7.446], [7.939, 0.744, 9.787], [3.827, 2.17, 10.241], [7.77, 0.373, 6.549], [4.191, 5.452, 6.076], [0.137, 3.953, 12.408], [1.474, 7.513, 7.923], [7.361, 2.068, 10.502], [8.383, 5.905, 6.37], [7.542, 0.557, 8.144], [5.347, 9.317, 7.896], [9.937, 8.491, 6.16], [5.214, 8.133, 9.011], [2.143, 9.734, 6.085], [1.794, 3.692, 10.138], [5.464, 8.821, 12.208], [4.09, 8.828, 9.965], [10.485, 0.444, 11.562], [5.153, 6.782, 8.096], [8.458, 3.424, 8.235], [8.794, 5.666, 13.6], [2.932, 2.97, 9.15], [2.94, 7.831, 16.551], [5.375, 6.476, 6.498], [8.45, 8.069, 14.726], [8.534, 5.994, 7.995], [3.831, 6.164, 10.711], [9.028, 3.075, 6.737], [9.62, 0.513, 15.323], [9.875, 4.735, 10.056], [8.937, 9.77, 6.25], [1.336, 5.944, 11.522], [9.098, 7.178, 5.623], [3.725, 9.862, 5.644], [1.899, 6.135, 7.143], [2.748, 8.148, 11.987], [8.52, 4.809, 9.106], [5.761, 5.236, 14.528], [2.922, 4.879, 6.904], [5.168, 9.394, 6.268], [10.449, 7.977, 7.614], [6.828, 8.617, 11.285], [0.84, 8.941, 5.381], [7.872, 7.78, 12.171], [9.563, 0.616, 10.195], [0.199, 9.553, 12.295], [2.967, 1.539, 11.61], [6.382, 10.398, 5.835], [2.355, 1.893, 8.096], [2.44, 6.93, 10.895], [3.693, 0.137, 11.982], [9.926, 1.743, 14.331], [8.192, 1.866, 6.04], [2.753, 9.326, 17.159], [2.261, 3.598, 6.112], [1.752, 7.37, 9.495], [8.988, 4.465, 5.886], [0.697, 4.55, 11.014], [7.902, 7.018, 13.611], [3.97, 2.338, 24.194], [6.843, 7.484, 20.941], [2.681, 4.091, 24.564], [5.739, 7.6, 19.014], [1.304, 4.09, 23.094], [0.182, 9.34, 22.798], [7.962, 5.833, 22.603], [7.956, 9.335, 22.603], [1.499, 0.567, 20.961], [3.966, 9.338, 24.195], [4.432, 6.273, 19.836], [5.435, 5.839, 22.796], [5.12, 7.588, 24.615], [9.378, 2.689, 17.84], [2.708, 9.338, 22.611], [3.046, 5.779, 16.683], [4.306, 4.697, 17.634], [0.224, 4.18, 17.946], [9.447, 7.429, 20.713], [7.926, 7.586, 24.556], [0.978, 6.362, 14.559], [5.226, 1.577, 15.269], [1.303, 7.591, 23.096], [1.401, 2.562, 18.645], [2.675, 0.588, 24.566], [2.864, 9.612, 20.5], [10.242, 8.041, 17.306], [3.972, 5.838, 24.192], [6.873, 5.757, 18.821], [6.555, 4.089, 23.089], [3.774, 3.863, 20.406], [10.367, 7.59, 24.619], [5.122, 4.088, 24.616], [2.678, 7.591, 24.567], [6.661, 4.823, 15.787], [5.896, 2.507, 18.642], [9.215, 9.338, 24.187], [2.712, 5.842, 22.61], [0.184, 2.34, 22.798], [5.431, 9.34, 22.799], [1.982, 9.226, 18.641], [9.217, 2.339, 24.188], [5.623, 0.529, 19.044], [0.066, 4.68, 14.565], [5.118, 0.589, 24.618], [2.346, 2.384, 20.42], [7.925, 0.591, 24.552], [10.365, 0.589, 24.616], [0.286, 7.638, 19.169], [6.882, 0.249, 20.563], [7.928, 4.091, 24.565], [6.804, 0.306, 17.365], [6.548, 0.59, 23.086], [7.958, 2.347, 22.604], [8.248, 9.17, 20.5], [0.187, 5.841, 22.803], [10.369, 4.087, 24.618], [1.334, 4.157, 20.948], [1.301, 0.59, 23.094], [9.216, 5.837, 24.19], [6.78, 4.309, 20.92], [7.574, 8.489, 18.748], [6.551, 7.59, 23.086], [9.962, 9.614, 19.593], [2.651, 5.686, 20.481], [1.816, 7.65, 20.782], [1.739, 5.936, 18.588], [2.71, 2.336, 22.612], [8.099, 5.851, 20.51], [5.432, 2.34, 22.798], [5.41, 4.311, 19.368], [9.641, 4.853, 16.323], [5.159, 4.391, 10.987], [5.766, 9.665, 15.638], [0.813, 2.535, 14.66], [8.164, 6.727, 16.878], [8.307, 3.474, 12.141], [6.328, 6.73, 14.056], [9.715, 1.381, 12.714], [9.632, 5.604, 19.009], [10.474, 0.537, 17.765], [6.023, 4.29, 13.198], [4.691, 9.133, 19.769], [7.274, 2.621, 16.499], [8.801, 2.933, 14.445], [5.746, 7.678, 17.033], [3.338, 2.68, 15.047], [1.769, 10.155, 16.164], [1.679, 4.366, 16.303], [3.278, 2.645, 12.711], [4.139, 10.15, 17.323], [0.43, 8.638, 14.51]]}, "structure_after_r2SCAN": {"cell_angstrom": [10.5, 10.5, 30.0], "elements": "O O O O O O O O Si O Si O O O Si O Si O O Si O Si O O Si Si Si O O O Si O O O Si O Si O O O Si O O O O O O O O Si Si Si Si O Si O O O O Si O O Si O Si O Si O O O Si Si Hf O O Hf Hf O O O O Hf O O O O O Hf O Hf O O O O Hf O O Hf O Hf O Hf O O O O O O Hf O O O O Hf Hf Hf O Hf O O Hf O O O Hf O Hf O O O Hf Hf O O Hf O Hf O O O Hf O Hf O Ac Ac O Ac Pm O O O Ac O O Ac O O Pm O O O O Ac", "tags": "00101010110110110010100000011110010101010110100010100010111100111010101121212222121221211112112121121212221122221211212211212212212211211112121111111111111111111111", "positions_angstrom": [[5.346, 7.885, 5.7], [6.791, 5.822, 6.101], [6.493, 7.764, 9.891], [0.037, 2.566, 6.916], [3.976, 0.676, 19.525], [3.437, 4.273, 8.335], [4.364, 4.87, 14.466], [1.665, 0.792, 5.948], [4.082, 9.067, 11.567], [7.411, 10.013, 10.672], [1.586, 2.216, 6.71], [7.383, 4.849, 10.228], [1.574, 1.093, 11.041], [2.336, 8.826, 7.446], [8.057, 0.709, 9.745], [3.887, 2.136, 10.155], [7.77, 0.373, 6.549], [4.191, 5.452, 6.076], [0.289, 3.842, 12.285], [1.474, 7.513, 7.923], [7.57, 2.052, 10.466], [8.383, 5.905, 6.37], [7.542, 0.557, 8.144], [5.347, 9.317, 7.896], [9.937, 8.491, 6.16], [5.214, 8.133, 9.011], [2.143, 9.734, 6.085], [1.839, 3.703, 10.113], [5.59, 8.769, 12.163], [4.113, 8.824, 9.97], [10.624, 0.303, 11.308], [5.153, 6.782, 8.096], [8.458, 3.424, 8.235], [9.089, 5.639, 13.414], [2.932, 2.97, 9.15], [3.172, 7.644, 16.066], [5.375, 6.476, 6.498], [8.48, 8.009, 14.448], [8.534, 5.994, 7.995], [3.884, 6.142, 10.648], [9.028, 3.075, 6.737], [9.769, 0.273, 14.959], [9.919, 4.737, 10.001], [8.937, 9.77, 6.25], [1.353, 5.967, 11.482], [9.098, 7.178, 5.623], [3.725, 9.862, 5.644], [1.899, 6.135, 7.143], [2.865, 8.077, 12.022], [8.52, 4.809, 9.106], [5.991, 4.943, 14.267], [2.922, 4.879, 6.904], [5.168, 9.394, 6.268], [10.449, 7.977, 7.614], [6.945, 8.59, 11.19], [0.84, 8.941, 5.381], [8.026, 7.677, 11.925], [9.697, 0.465, 9.942], [0.356, 9.415, 12.026], [3.064, 1.475, 11.528], [6.382, 10.398, 5.835], [2.355, 1.893, 8.096], [2.51, 6.909, 10.868], [3.791, 0.09, 11.972], [10.147, 1.503, 14.005], [8.192, 1.866, 6.04], [2.989, 9.127, 16.693], [2.261, 3.598, 6.112], [1.79, 7.385, 9.484], [8.988, 4.465, 5.886], [0.746, 4.571, 10.945], [8.073, 6.886, 13.344], [4.108, 2.039, 23.657], [6.958, 7.203, 20.436], [2.819, 3.792, 24.027], [5.884, 7.315, 18.497], [1.442, 3.79, 22.557], [0.32, 9.041, 22.261], [8.1, 5.534, 22.067], [8.094, 9.036, 22.066], [1.651, 0.284, 20.434], [4.104, 9.039, 23.658], [4.56, 6.013, 19.324], [5.573, 5.54, 22.26], [5.259, 7.289, 24.078], [9.593, 2.439, 17.597], [2.846, 9.039, 22.075], [3.085, 5.588, 16.106], [4.348, 4.451, 17.113], [0.45, 3.875, 17.659], [9.568, 7.158, 20.294], [8.064, 7.288, 24.019], [1.532, 5.982, 14.508], [5.49, 1.346, 14.921], [1.442, 7.292, 22.559], [1.694, 2.215, 18.125], [2.814, 0.289, 24.029], [3.043, 9.34, 19.988], [10.477, 7.78, 16.815], [4.11, 5.539, 23.655], [6.997, 5.476, 18.321], [6.693, 3.79, 22.552], [3.929, 3.605, 19.916], [10.505, 7.292, 24.082], [5.26, 3.789, 24.08], [2.816, 7.292, 24.031], [6.832, 4.548, 15.557], [5.969, 2.234, 18.14], [9.353, 9.039, 23.65], [2.85, 5.543, 22.074], [0.322, 2.041, 22.261], [5.569, 9.041, 22.262], [2.186, 8.987, 18.15], [9.355, 2.04, 23.651], [5.787, 0.258, 18.555], [0.467, 4.315, 14.395], [5.256, 0.29, 24.082], [2.552, 2.084, 19.911], [8.063, 0.292, 24.015], [10.503, 0.29, 24.079], [0.411, 7.354, 18.719], [7.023, -0.044, 20.102], [8.066, 3.792, 24.028], [7.08, 0.015, 17.012], [6.686, 0.291, 22.55], [8.097, 2.048, 22.067], [8.396, 8.873, 19.99], [0.325, 5.542, 22.266], [10.507, 3.788, 24.081], [1.45, 3.861, 20.358], [1.44, 0.29, 22.557], [9.354, 5.538, 23.653], [6.89, 4.03, 20.395], [7.776, 8.112, 18.269], [6.689, 7.291, 22.549], [10.136, 9.294, 19.138], [2.798, 5.408, 19.94], [1.94, 7.356, 20.279], [1.881, 5.702, 18.068], [2.848, 2.037, 22.075], [8.216, 5.572, 19.998], [5.57, 2.041, 22.262], [5.512, 4.06, 18.795], [9.927, 4.574, 16.038], [5.177, 4.283, 11.019], [6.081, 9.405, 15.171], [1.099, 2.168, 14.302], [8.363, 6.416, 16.439], [8.5, 3.416, 12.036], [6.516, 6.431, 13.718], [9.816, 1.258, 12.397], [9.796, 5.373, 18.599], [10.695, 0.276, 17.378], [6.405, 3.955, 13.009], [4.859, 8.85, 19.266], [7.535, 2.3, 16.148], [9.128, 2.781, 14.199], [5.924, 7.429, 16.538], [3.576, 2.407, 14.898], [2.003, 9.962, 15.699], [1.893, 3.914, 15.959], [3.416, 2.597, 12.602], [4.366, 9.956, 16.888], [0.647, 8.337, 14.26]]}, "notes_on_the_results": {"known_limit": "Where our DFT code holds a lanthanide's 4f shell in the core, it uses pslibrary's PAW files with an added f projector. That projector was set by agreement with VASP, so a repeat in VASP isn't wholly independent. "}, "run_times": ["melt and quench of 2 cells with the learned potential PET-MAD, 64 runs (164 atoms): 2,032 to 6,404 s each on 4 vCPUs (AMD EPYC, Intel Xeon).", "r²SCAN relaxation in our DFT code, 127 runs (164 atoms): 385 to 2,608 s each on 16 vCPUs (AMD EPYC, Intel Xeon).", "HSE06 single point in our DFT code, 4 runs (164 atoms): 927 to 1,540 s each on 16 vCPUs (AMD EPYC)."]}